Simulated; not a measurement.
{"formula": "In4GaBi", "space_group": "Immm", "property": "Bader charges", "method": {"name": "r²SCAN, with Bader's analysis of the density", "program": "our DFT code", "known_error": "In our tests on over 100 crystals, our DFT code's and VASP's mean charges of an element differed by 0.01 e in the median, and by about 0.3 e at most, in perchlorates, where our DFT code's match a calculation with all the electrons."}, "notes": ["Sites are numbered by element in the order of the structure's list, and are given only where an element's atoms differ by 0.05 e or more.", "A Bader charge is not an oxidation state: in a salt it's usually smaller, and in an alloy it also counts how the atoms share the space.", "Our own script averages the atoms' charges, and gives any maximum of the density on a bond between two like atoms of a non-metal or metalloid to those atoms.", "Electrons between the atoms, as in an electride, count as an atom's unless the density has a maximum there.", "The values leave out spin–orbit coupling."], "caution": "The crystal's structure or ground state is in some doubt; see the notes after the results.", "values": {"mean_charges_e": {"In": 0.13, "Ga": -0.18, "Bi": -0.34}, "charges_of_unlike_sites_e": {"In1": 0.09, "In2": 0.16, "In3": 0.14}, "mean_basin_volumes_Å3": {"In": 27.5, "Ga": 19.8, "Bi": 34.4}}, "structure": {"cell": {"a": 5.237, "b": 7.996, "c": 15.69}, "sites": [["In", "4g", 0, 0.3186, 0], ["In", "4i", 0, 0, 0.1755], ["In", "8l", 0, 0.2344, 0.3694], ["Ga", "4e", 0.2581, 0, 0], ["Bi", "4j", 0.5, 0, 0.2936]], "relaxed_in": "r²SCAN", "starting_structure": "a calculated one from the Alexandria database"}, "ground_state": {"method": "r²SCAN", "program": "our DFT code", "energy_above_hull_meV_per_atom": 99, "magnetic_order": "none"}, "notes_on_the_results": {"notes": ["The remaining notes are on the crystal's structure and ground state.", "The crystal's relaxation began in space group C2/m with 12 atoms in the primitive cell, and ended within 0.03 Å of the higher symmetry of space group Immm.", "Started from a learned potential's guess instead, DFT relaxes the crystal into another form, with space group C2/m and 27.34 Å³ per atom, which is 20 meV per atom lower, and which the energy above the hull doesn't count."]}, "run_times": {"this_property": ["Our DFT code, r²SCAN single point with Bader charges (12 atoms, 288 k-points): 27 s on 16 vCPUs (Intel Xeon)."]}}